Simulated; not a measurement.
{"formula": "Pd5Bi", "space_group": "C2/m", "property": "orbital make-up of the electronic states", "method": {"name": "r²SCAN, with Löwdin's projections of the states", "program": "our DFT code", "known_error": "In our tests on 61 crystals, our DFT code and VASP agreed within 0.05 eV on a centre and 1 point on a share nine times in ten, but another choice of orbitals often changes a share by 10 to 60% of itself, and typically moves a centre by 0.1 eV, or by 0.3 for an early metal's d and 0.7 for a metal's p."}, "notes": ["Our DFT code projects the states on free atoms' orbitals, made orthogonal by Löwdin's method, and our own script averages over energy, so counts and shares are approximate.", "A shell's centre is the mean energy of the middle 80% of its filled states, over all its element's atoms, and its marks are the means around their 10% and 90% points. Its count includes its share of the bonds, so a formally empty shell has one too.", "Energies are from the Fermi level, and states are counted down to −12 eV, or −17 for Bi 6s and Bi 6p. A shell may have gaps between its marks, so its centre is a mean and needn't be a level. Weight in a distant band can pull a mark far out, and the centre too.", "Densities of states are of both spins, and are converged to about 5%, except beside narrow peaks and in dips. Those at the Fermi level are averaged over about 0.1 eV, so beside a steep edge they take in its tail.", "The rest of the states lies in shells that aren't named, such as most elements' outer s, or in no orbital, as between the atoms. Most metals' empty p shells aren't projected on, so their neighbours' counts and shares take in part of that weight.", "These states are calculated without spin–orbit coupling, which would split Bi 6p."], "structure": {"cell": {"a": 4.916, "b": 8.695, "c": 4.865, "beta": 108.95}, "sites": [["Pd", "2a", 0, 0, 0], ["Pd", "4g", 0, 0.3288, 0], ["Pd", "4h", 0, 0.1655, 0.5], ["Bi", "2d", 0, 0.5, 0.5]], "relaxed_in": "r²SCAN", "starting_structure": "a calculated one from the Alexandria database"}, "values": {"filled_shells": {"Pd 4d": {"electrons_per_atom": 9.4, "centre_eV": -2.5, "lower_mark_eV": -4.4, "upper_mark_eV": -0.7}, "Bi 6s": {"electrons_per_atom": 1.7, "centre_eV": -11.41, "lower_mark_eV": -12.3, "upper_mark_eV": -2.9}, "Bi 6p": {"electrons_per_atom": 2.9, "centre_eV": -4.53, "lower_mark_eV": -5.9, "upper_mark_eV": -1.5}}, "states_at_the_fermi_level_per_eV_per_atom": 0.44, "mean_states_per_eV_per_atom_in_ranges_from_the_fermi_level": {"−1.5 to 0 eV": 1.5, "−0.3 to 0 eV": 0.61, "0 to 0.3 eV": 0.45, "0 to 1.5 eV": 0.37}, "shares_at_the_fermi_level_percent": {"Pd 4d": 73, "Bi 6p": 13, "Bi 6s": 2, "the rest": 12}, "states_at_the_fermi_level_per_eV_per_atom_of_its_element": {"Pd 4d": 0.39, "Bi 6s": 0.052, "Bi 6p": 0.34}}, "ground_state": {"method": "r²SCAN", "program": "our DFT code", "energy_above_hull_meV_per_atom": 0, "magnetic_order": "none"}, "notes_on_the_results": {"notes": ["Within 1.5 eV of the Fermi level the density of states, per eV and atom and averaged over about 0.1 eV, is highest (1.94) at −1.40 eV. Within 1.5 eV of the Fermi level it is lowest (0.26) at the upper end of that range."]}, "run_times": {"this_property": ["Our DFT code, r²SCAN single point with density of states (6 atoms, 648 k-points, 3,584-point k-mesh for the density of states): 30 s on 16 vCPUs (AMD EPYC)."]}}